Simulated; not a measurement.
{"formula": "BaZnOS", "space_group": "Cmcm", "property": "orbital make-up of the electronic states", "method": {"name": "r²SCAN, with Löwdin's projections of the states", "program": "our DFT code", "known_error": "In our tests on 61 crystals, our DFT code and VASP agreed within 0.05 eV on a centre and 1 point on a share nine times in ten, but another choice of orbitals often changes a share by 10 to 60% of itself, and typically moves a centre by 0.1 eV, or by 0.3 for an early metal's d and 0.7 for a metal's p."}, "notes": ["Our DFT code projects the states on free atoms' orbitals, made orthogonal by Löwdin's method, and our own script averages over energy, so counts and shares are approximate.", "A shell's centre is the mean energy of the middle 80% of its filled states, over all its element's atoms, and its marks are the means around their 10% and 90% points. Its count includes its share of the bonds, so a formally empty shell has one too.", "What a shell has below the lowest energy that is counted, as in the 2s bands of N, O and F, is left out, so its count can be short.", "In our tests against measurement (in arXiv:1505.05245 and arXiv:2007.11150), r²SCAN put the d states of Zn and Cd 1.6 to 3.2 eV too high.", "Energies are from the valence-band top, and states are counted down to −12 eV, or −17 for Ba 5p and Zn 3d. A shell may have gaps between its marks, so its centre is a mean and needn't be a level. Weight in a distant band can pull a mark far out, and the centre too.", "The shares of the highest filled and the lowest empty state are means over any states that are degenerate with them. Those within 0.3 eV can differ, since a flatter band nearby can outweigh that state.", "The rest of the states lies in shells that aren't named, such as most elements' outer s, or in no orbital, as between the atoms. Most metals' empty p shells aren't projected on, so their neighbours' counts and shares take in part of that weight.", "The empty d shell of Ba is projected on for the shares, and not for the counts.", "The d shell of Ba is wide enough to take in part of the neighbours' states, so its weight in the filled states can be too high.", "These states are calculated without spin–orbit coupling, which would split Ba 5p.", "The remaining notes are on the crystal's structure and ground state.", "The gap in r²SCAN is typically 20 to 30% too narrow, by our tests."], "structure": {"cell": {"a": 3.955, "b": 12.904, "c": 6.125}, "sites": [["Ba", "4c", 0, 0.3926, 0.25], ["Zn", "4c", 0, 0.0971, 0.25], ["O", "4a", 0, 0, 0], ["S", "4c", 0, 0.6918, 0.25]], "relaxed_in": "r²SCAN", "starting_structure": "a measured one from the Crystallography Open Database"}, "values": {"filled_shells": {"Ba 5p": {"electrons_per_atom": 5.9, "centre_eV": -11.79, "lower_mark_eV": -12.5, "upper_mark_eV": -11.0}, "Zn 3d": {"electrons_per_atom": 9.9, "centre_eV": -5.82, "lower_mark_eV": -6.3, "upper_mark_eV": -4.4}, "O 2p": {"electrons_per_atom": 5.4, "centre_eV": -2.22, "lower_mark_eV": -5.5, "upper_mark_eV": -0.9}, "S 3p": {"electrons_per_atom": 5.3, "centre_eV": -1.92, "lower_mark_eV": -4.6, "upper_mark_eV": -0.7}}, "shares_within_0.3_eV_of_the_valence_band_top_percent": {"S 3p": 63, "O 2p": 27, "Zn 3d": 7, "Ba 5d": 1, "the rest": 3}, "shares_within_0.3_eV_of_the_conduction_band_bottom_percent": {"Ba 5d": 71, "S 3p": 4, "Zn 3d": 1, "the rest": 24}, "shares_of_the_highest_filled_state_percent": {"S 3p": 64, "O 2p": 27, "Zn 3d": 7, "Ba 5d": 1, "the rest": 2}, "shares_of_the_lowest_empty_state_percent": {"Ba 5d": 73, "S 3p": 3, "Zn 3d": 1, "the rest": 23}}, "ground_state": {"method": "r²SCAN", "program": "our DFT code", "energy_above_hull_meV_per_atom": 0, "magnetic_order": "none"}, "notes_on_the_results": {"notes": ["The highest energy at which Ba 5p holds most of the states is −10.93 eV, and the next band begins 4.45 eV above that."]}, "run_times": {"this_property": ["Our DFT code, r²SCAN single point with density of states, 2 runs (8 atoms, 196 k-points, 2,025-point k-mesh for the density of states): 15 to 25 s each on 16 vCPUs.", "Of these, the runs added for the analysis of the shells used 4.0 vCPU-minutes.", "Of these, the runs added for the analysis of the band edges used 6.7 vCPU-minutes."]}}